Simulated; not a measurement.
{"formula": "Ag3AuSe2", "space_group": "I4_132", "property": "point defect", "of": {"defect": "Cd on Ag's site"}, "method": {"name": "r²SCAN supercell at one k-point, searched from several starting structures in PBEsol, corrected for its size, and set against HSE06's band edges", "program": "VASP 6.6.1, with our DFT code for the band edges and the permittivity, and pydefect 0.10.1 for the correction"}, "notes": ["Only the nearest neighbours are listed, so longer bonds may be left out.", "The remaining notes are on the crystal's structure and ground state.", "r²SCAN puts Cu's and Ag's filled d levels too high, so such a compound's gap is typically 0.6 to 1.1 eV too narrow, and can close."], "caution": "Some of these results are doubtful; see the notes after them.", "values": {"host_band_gap_eV": 0.89, "stable_charges": [1, 0], "transition_levels": [{"charges": "+1/0", "above_valence_band_eV": 0.88, "below_conduction_band_eV": 0.01, "kind": "shallow donor"}], "formation_energy_with_fermi_level_at_valence_band_top_eV": {"+1": 0.09, "0": 0.97}, "formation_energy_with_fermi_level_in_mid_gap_eV": 0.53, "growth_for_these_energies": {"favours_the_defect": "most", "chemical_potentials_from_elements_at_0_K_eV": {"Cd": -1.21, "Ag": -0.04}, "in_equilibrium_with": ["solid AgAu (structure by analogy)", "solid CdSe from the Materials Project"]}}, "structure": {"cell": {"a": 10.036}, "sites": [["Ag", "24f", 0.3708, 0, 0.25], ["Au", "8a", 0.125, 0.125, 0.125], ["Se", "16e", 0.2675, 0.2675, 0.2675]], "relaxed_in": "r²SCAN", "starting_structure": "a measured one from the Crystallography Open Database"}, "ground_state": {"method": "r²SCAN", "program": "our DFT code", "energy_above_hull_meV_per_atom": 0, "magnetic_order": "none"}, "notes_on_the_results": {"notes": ["Charges from +1 to −1 were calculated, in a supercell of 48 atoms whose images lie 10.0 Å apart. There, at one mean-value k-point, away from Γ, VASP relaxed ten defect structures with PBEsol, and then, with r²SCAN, the best at each charge that the defect held. A relaxation stops, often at its first step in the second functional, once it is predicted to gain under 4 meV more in the first or 8 meV in the second, and that gain is counted. One that runs out of steps may have up to 50 meV left. The size correction (after Kumagai and Oba) uses a static permittivity of 21, from our DFT code's perturbation theory with r²SCAN. That functional gives this crystal a direct gap of only 0.43 eV, so the permittivity is a rough one, from a coarse k-mesh that avoids the points of high symmetry.", "Aligned by the mean electrostatic potential, HSE06's valence-band top lies 0.37 eV below r²SCAN's, and its conduction-band bottom 0.12 eV above r²SCAN's, whose gap is 0.40 eV with the supercell's settings. These values leave out spin–orbit coupling, which widens the ground state's gap by 0.02 eV. Unless it is said below, a deep level stays put while those edges move, so its depth changes by that edge's shift.", "The level (+1/0) is shallow: no deeper state of its electron was found by a search that began in PBEsol, and a hydrogen-like model with a calculated band mass of 0.2 free-electron masses binds it by under 0.01 eV.", "At a charge of +1, it has 4 Se at 2.71 to 2.82 Å, 2 Au at 3.07 Å and 4 Ag at 3.15 to 3.22 Å, where Ag had 4 Se at 2.76 to 2.88 Å, 4 Ag at 3.04 to 3.11 Å and 2 Au at 3.04 Å.", "At a charge of −1 the extra electrons spread widely from each of the search's usual starting structures that settled in PBEsol, whose conduction band lies too low. So four distorted starting structures were relaxed again at a k-point where that band lies 0.91 eV higher. None gave a settled structure with those electrons localised in the gap. A DX centre isn't ruled out.", "The remaining notes are on the crystal's structure and ground state.", "The ground state's band edges weren't searched for again with spin–orbit coupling, so its gap with that may be too wide."], "on_the_method": {"known_error": "Twenty donors' levels were 0.15 eV from measured ones on average, but the seven deeper than 0.1 eV were 0.4 off and the worst 1.4; formation energies were 0.5 eV off for Schottky and Frenkel pairs, nearly all in halides, and a like calculation of neutral oxygen vacancies was 0.8 eV off."}}, "run_times": {"this_property": ["Our DFT code, HSE06 single point, 2 runs (24 atoms, 3×3×3 k-mesh): 1.7 min each on 16 vCPUs (AMD EPYC).", "Our DFT code, r²SCAN single point with band energies (24 atoms, 32 k-points, bands at 4 k-points): 22 s on 4 vCPUs (AMD EPYC).", "Our DFT code, r²SCAN DFPT permittivity and Born charges with their ground state (24 atoms, 3×3×3 k-mesh): 12 min on 16 vCPUs (AMD EPYC).", "Our DFT code, r²SCAN DFPT Γ-point phonons with their ground state (24 atoms, 3×3×3 k-mesh): 35 min on 16 vCPUs (AMD EPYC).", "pydefect, finite-size charge corrections, 9 runs: 2 to 3 s each on 4 vCPUs (AMD EPYC), summing to 20 s.", "Its runs, timed or not, include those on the perfect crystal, and any on an element, but not those behind its hull of competing phases."]}}